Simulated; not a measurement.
{"material": "amorphous Ta₀.₉Ga₀.₁O₂.₄ on 4H-SiC", "family": "amorphous insulators on GaN and silicon carbide", "design": {"channel": "4H-SiC", "host": "Ta", "guest": "Ga", "share": 0.1, "nitrogen": 0}, "what": "one periodic stack of amorphous Ta₀.₉Ga₀.₁O₂.₄ and 4H-SiC(0001), with two interfaces", "formula": "Ga3Ta25C120H24O79Si120", "method": "Quenched from the melt with the learned potential PET-MAD, and partly relaxed in r²SCAN with the channel's inner planes held. The barriers use this stack's line-up, HSE06 edges for the channel, and dielectric-dependent PBE0 edges for the vibrating glass. The channel is two mirrored halves, whose backs are capped with hydrogen and face each other across a gap.", "check_against_measurements": {"summary": "Barriers for holes were compared with 18 photoemission values from three groups, mostly of simple oxides on GaN. A change of insulator within one group's values was 0.63 eV off, against 1.03 eV for predicting no change, but among the metal oxides alone it was hardly better than predicting no change. Barriers for electrons failed the same check (1.6 eV off, no better than no change), and oxynitrides, the interface's own dipole and the other properties are unchecked.", "properties": {"barrier for holes": {"bar": "missed, with an error in a change of 0.63 eV, where 0.5 was allowed and predicting no change gives 1.03", "least_change_taken_as_resolved": "0.65 eV"}}, "failed": {"barrier for electrons": "an error in a change of 1.63 eV, against a bar of 0.50 and 1.60 for predicting no change"}}, "known_limit": "Against 12 measured cases on GaN and SiC, ten of this method's conduction edges were within about 0.8 eV, as often high as low. MgO's was about 3 eV too low, and that of an oxide of Al and Ti 1.5 eV too high. So a change in the barrier for electrons between insulators was no better than predicting none.", "caveats": ["By our own rule, a cell is partly crystallised if its cations' strongest Bragg peak is over half a perfect crystal's. Glassy ones have 0.15 to 0.4 of it, and some lie between.", "The hybrid's gaps of these glasses can miss those of real films by about 2 eV either way. Silica's is 9.9 eV against a measured 8.9 (Afanas'ev and Stesmans, 2000), and MgO's barriers on GaN are 2.3 eV for holes and 0.1 for electrons, against a measured 1.2 and 2.8 (Supardan and colleagues, 2019)."], "quench_ps": 13.8, "partly_crystallised": false, "strongest_bragg_peak_of_the_cations": 0.324, "barriers_ev": {"electrons": 0.355, "holes": 2.164}, "r2scan_gap_at_one_k_point_ev": 2.696, "largest_force_left_ev_angstrom": 0.066, "structure_from_learned_potential": {"lattice_angstrom": [[9.228, 5.328, 0.0], [-9.228, 5.328, 0.0], [0.0, 0.0, 45.041]], "sites_fractional": [["Si", 0.0021, 0.5019, 0.6065], ["Si", 0.1679, 0.8363, 0.6105], ["Si", 0.0025, 0.0072, 0.6088], ["Si", 0.1651, 0.34, 0.608], ["Si", 0.3345, 0.6755, 0.6095], ["Si", 0.3327, 0.1764, 0.6089], ["Si", 0.5009, 0.5071, 0.6055], ["Si", 0.6685, 0.8348, 0.61], ["Si", 0.5037, 0.0077, 0.6099], ["Si", 0.665, 0.338, 0.6079], ["Si", 0.8352, 0.6711, 0.6085], ["Si", 0.8312, 0.1724, 0.6095], ["C", 0.1677, 0.672, 0.5944], ["C", 0.3341, 0.0058, 0.5967], ["C", 0.167, 0.1731, 0.5942], ["C", 0.3322, 0.5068, 0.5946], ["C", 0.5028, 0.8396, 0.5958], ["C", 0.4998, 0.3376, 0.5937], ["C", 0.6696, 0.6718, 0.5935], ["C", 0.8337, 0.0049, 0.5959], ["C", 0.6666, 0.172, 0.5944], ["C", 0.8338, 0.503, 0.5948], ["C", 0.0032, 0.8393, 0.5955], ["C", 0.998, 0.3339, 0.5936], ["Si", 0.1671, 0.6681, 0.5526], ["Si", 0.3333, 0.0008, 0.5535], ["Si", 0.1666, 0.1676, 0.5525], ["Si", 0.3327, 0.5014, 0.5525], ["Si", 0.5006, 0.8345, 0.5533], ["Si", 0.4999, 0.3334, 0.5521], ["Si", 0.6675, 0.668, 0.5523], ["Si", 0.8333, 0.0009, 0.5533], ["Si", 0.6666, 0.1674, 0.5526], ["Si", 0.8331, 0.5003, 0.5526], ["Si", 0.0009, 0.8345, 0.5531], ["Si", 0.9993, 0.3326, 0.5522], ["C", 0.1667, 0.5, 0.5387], ["C", 0.3333, 0.8333, 0.5387], ["C", 0.1667, 1.0, 0.5387], ["C", 0.3333, 0.3333, 0.5387], ["C", 0.5, 0.6667, 0.5387], ["C", 0.5, 0.1667, 0.5387], ["C", 0.6667, 0.5, 0.5387], ["C", 0.8333, 0.8333, 0.5387], ["C", 0.6667, 1.0, 0.5387], ["C", 0.8333, 0.3333, 0.5387], ["C", 0.0, 0.6667, 0.5387], ["C", 0.0, 0.1667, 0.5387], ["Si", 0.1667, 0.5, 0.4966], ["Si", 0.3333, 0.8333, 0.4966], ["Si", 0.1667, 1.0, 0.4966], ["Si", 0.3333, 0.3333, 0.4966], ["Si", 0.5, 0.6667, 0.4966], ["Si", 0.5, 0.1667, 0.4966], ["Si", 0.6667, 0.5, 0.4966], ["Si", 0.8333, 0.8333, 0.4966], ["Si", 0.6667, 1.0, 0.4966], ["Si", 0.8333, 0.3333, 0.4966], ["Si", 0.0, 0.6667, 0.4966], ["Si", 0.0, 0.1667, 0.4966], ["C", 0.1667, 0.6667, 0.4826], ["C", 0.3333, 0.0, 0.4826], ["C", 0.1667, 0.1667, 0.4826], ["C", 0.3333, 0.5, 0.4826], ["C", 0.5, 0.8333, 0.4826], ["C", 0.5, 0.3333, 0.4826], ["C", 0.6667, 0.6667, 0.4826], ["C", 0.8333, 0.0, 0.4826], ["C", 0.6667, 0.1667, 0.4826], ["C", 0.8333, 0.5, 0.4826], ["C", 0.0, 0.8333, 0.4826], ["C", 0.0, 0.3333, 0.4826], ["Si", 0.1667, 0.6667, 0.4407], ["Si", 0.3333, 0.0, 0.4407], ["Si", 0.1667, 0.1667, 0.4407], ["Si", 0.3333, 0.5, 0.4407], ["Si", 0.5, 0.8333, 0.4407], ["Si", 0.5, 0.3333, 0.4407], ["Si", 0.6667, 0.6667, 0.4407], ["Si", 0.8333, 0.0, 0.4407], ["Si", 0.6667, 0.1667, 0.4407], ["Si", 0.8333, 0.5, 0.4407], ["Si", 0.0, 0.8333, 0.4407], ["Si", 0.0, 0.3333, 0.4407], ["C", 1.0, 0.5, 0.4269], ["C", 0.1667, 0.8333, 0.4269], ["C", 0.0, 0.0, 0.4269], ["C", 0.1667, 0.3333, 0.4269], ["C", 0.3333, 0.6667, 0.4269], ["C", 0.3333, 0.1667, 0.4269], ["C", 0.5, 0.5, 0.4269], ["C", 0.6667, 0.8333, 0.4269], ["C", 0.5, 1.0, 0.4269], ["C", 0.6667, 0.3333, 0.4269], ["C", 0.8333, 0.6667, 0.4269], ["C", 0.8333, 0.1667, 0.4269], ["Si", 1.0, 0.5, 0.3848], ["Si", 0.1667, 0.8333, 0.3848], ["Si", 0.0, 0.0, 0.3848], ["Si", 0.1667, 0.3333, 0.3848], ["Si", 0.3333, 0.6667, 0.3848], ["Si", 0.3333, 0.1667, 0.3848], ["Si", 0.5, 0.5, 0.3848], ["Si", 0.6667, 0.8333, 0.3848], ["Si", 0.5, 1.0, 0.3848], ["Si", 0.6667, 0.3333, 0.3848], ["Si", 0.8333, 0.6667, 0.3848], ["Si", 0.8333, 0.1667, 0.3848], ["C", 0.1667, 0.6667, 0.3708], ["C", 0.3333, 0.0, 0.3708], ["C", 0.1667, 0.1667, 0.3708], ["C", 0.3333, 0.5, 0.3708], ["C", 0.5, 0.8333, 0.3708], ["C", 0.5, 0.3333, 0.3708], ["C", 0.6667, 0.6667, 0.3708], ["C", 0.8333, 0.0, 0.3708], ["C", 0.6667, 0.1667, 0.3708], ["C", 0.8333, 0.5, 0.3708], ["C", 0.0, 0.8333, 0.3708], ["C", 0.0, 0.3333, 0.3708], ["H", 0.1667, 0.6667, 0.3471], ["H", 0.3333, 0.0, 0.3471], ["H", 0.1667, 0.1667, 0.3471], ["H", 0.3333, 0.5, 0.3471], ["H", 0.5, 0.8333, 0.3471], ["H", 0.5, 0.3333, 0.3471], ["H", 0.6667, 0.6667, 0.3471], ["H", 0.8333, 0.0, 0.3471], ["H", 0.6667, 0.1667, 0.3471], ["H", 0.8333, 0.5, 0.3471], ["H", 0.0, 0.8333, 0.3471], ["H", 0.0, 0.3333, 0.3471], ["Si", 0.9971, 0.4971, 0.9993], ["Si", 0.165, 0.8342, 0.9999], ["Si", 0.9991, 0.9983, 0.0002], ["Si", 0.1673, 0.3376, 0.0002], ["Si", 0.3355, 0.6683, 0.0007], ["Si", 0.3373, 0.1712, 0.9992], ["Si", 0.4986, 0.4998, 0.0008], ["Si", 0.6678, 0.8366, 0.0009], ["Si", 0.4982, 0.9978, 0.0006], ["Si", 0.6645, 0.3349, 0.9999], ["Si", 0.836, 0.6708, 0.9989], ["Si", 0.8352, 0.1686, 0.001], ["C", 0.1656, 0.6663, 0.0128], ["C", 0.3326, 0.001, 0.0135], ["C", 0.1666, 0.1679, 0.0125], ["C", 0.3333, 0.5014, 0.0147], ["C", 0.5005, 0.8336, 0.015], ["C", 0.5006, 0.3353, 0.0149], ["C", 0.6675, 0.6681, 0.0132], ["C", 0.835, 0.0018, 0.0145], ["C", 0.6665, 0.1673, 0.0133], ["C", 0.8333, 0.5018, 0.0131], ["C", 0.0006, 0.8348, 0.0146], ["C", 0.0001, 0.3344, 0.0145], ["Si", 0.1662, 0.6664, 0.0554], ["Si", 0.333, 0.0003, 0.0556], ["Si", 0.1667, 0.1668, 0.0553], ["Si", 0.3333, 0.5001, 0.0562], ["Si", 0.5, 0.8332, 0.0563], ["Si", 0.5001, 0.3336, 0.0561], ["Si", 0.667, 0.6668, 0.0555], ["Si", 0.8338, 0.0003, 0.0561], ["Si", 0.6665, 0.1668, 0.0557], ["Si", 0.8333, 0.5005, 0.0554], ["Si", 0.0001, 0.8336, 0.056], ["Si", 0.0001, 0.3336, 0.0561], ["C", 0.1667, 0.5, 0.0698], ["C", 0.3333, 0.8333, 0.0698], ["C", 0.1667, 1.0, 0.0698], ["C", 0.3333, 0.3333, 0.0698], ["C", 0.5, 0.6667, 0.0698], ["C", 0.5, 0.1667, 0.0698], ["C", 0.6667, 0.5, 0.0698], ["C", 0.8333, 0.8333, 0.0698], ["C", 0.6667, 1.0, 0.0698], ["C", 0.8333, 0.3333, 0.0698], ["C", 0.0, 0.6667, 0.0698], ["C", 0.0, 0.1667, 0.0698], ["Si", 0.1667, 0.5, 0.1118], ["Si", 0.3333, 0.8333, 0.1118], ["Si", 0.1667, 1.0, 0.1118], ["Si", 0.3333, 0.3333, 0.1118], ["Si", 0.5, 0.6667, 0.1118], ["Si", 0.5, 0.1667, 0.1118], ["Si", 0.6667, 0.5, 0.1118], ["Si", 0.8333, 0.8333, 0.1118], ["Si", 0.6667, 1.0, 0.1118], ["Si", 0.8333, 0.3333, 0.1118], ["Si", 0.0, 0.6667, 0.1118], ["Si", 0.0, 0.1667, 0.1118], ["C", 0.1667, 0.6667, 0.1258], ["C", 0.3333, 0.0, 0.1258], ["C", 0.1667, 0.1667, 0.1258], ["C", 0.3333, 0.5, 0.1258], ["C", 0.5, 0.8333, 0.1258], ["C", 0.5, 0.3333, 0.1258], ["C", 0.6667, 0.6667, 0.1258], ["C", 0.8333, 0.0, 0.1258], ["C", 0.6667, 0.1667, 0.1258], ["C", 0.8333, 0.5, 0.1258], ["C", 0.0, 0.8333, 0.1258], ["C", 0.0, 0.3333, 0.1258], ["Si", 0.1667, 0.6667, 0.1677], ["Si", 0.3333, 0.0, 0.1677], ["Si", 0.1667, 0.1667, 0.1677], ["Si", 0.3333, 0.5, 0.1677], ["Si", 0.5, 0.8333, 0.1677], ["Si", 0.5, 0.3333, 0.1677], ["Si", 0.6667, 0.6667, 0.1677], ["Si", 0.8333, 0.0, 0.1677], ["Si", 0.6667, 0.1667, 0.1677], ["Si", 0.8333, 0.5, 0.1677], ["Si", 0.0, 0.8333, 0.1677], ["Si", 0.0, 0.3333, 0.1677], ["C", 1.0, 0.5, 0.1816], ["C", 0.1667, 0.8333, 0.1816], ["C", 0.0, 0.0, 0.1816], ["C", 0.1667, 0.3333, 0.1816], ["C", 0.3333, 0.6667, 0.1816], ["C", 0.3333, 0.1667, 0.1816], ["C", 0.5, 0.5, 0.1816], ["C", 0.6667, 0.8333, 0.1816], ["C", 0.5, 1.0, 0.1816], ["C", 0.6667, 0.3333, 0.1816], ["C", 0.8333, 0.6667, 0.1816], ["C", 0.8333, 0.1667, 0.1816], ["Si", 1.0, 0.5, 0.2236], ["Si", 0.1667, 0.8333, 0.2236], ["Si", 0.0, 0.0, 0.2236], ["Si", 0.1667, 0.3333, 0.2236], ["Si", 0.3333, 0.6667, 0.2236], ["Si", 0.3333, 0.1667, 0.2236], ["Si", 0.5, 0.5, 0.2236], ["Si", 0.6667, 0.8333, 0.2236], ["Si", 0.5, 1.0, 0.2236], ["Si", 0.6667, 0.3333, 0.2236], ["Si", 0.8333, 0.6667, 0.2236], ["Si", 0.8333, 0.1667, 0.2236], ["C", 0.1667, 0.6667, 0.2376], ["C", 0.3333, 0.0, 0.2376], ["C", 0.1667, 0.1667, 0.2376], ["C", 0.3333, 0.5, 0.2376], ["C", 0.5, 0.8333, 0.2376], ["C", 0.5, 0.3333, 0.2376], ["C", 0.6667, 0.6667, 0.2376], ["C", 0.8333, 0.0, 0.2376], ["C", 0.6667, 0.1667, 0.2376], ["C", 0.8333, 0.5, 0.2376], ["C", 0.0, 0.8333, 0.2376], ["C", 0.0, 0.3333, 0.2376], ["H", 0.1667, 0.6667, 0.2614], ["H", 0.3333, 0.0, 0.2614], ["H", 0.1667, 0.1667, 0.2614], ["H", 0.3333, 0.5, 0.2614], ["H", 0.5, 0.8333, 0.2614], ["H", 0.5, 0.3333, 0.2614], ["H", 0.6667, 0.6667, 0.2614], ["H", 0.8333, 0.0, 0.2614], ["H", 0.6667, 0.1667, 0.2614], ["H", 0.8333, 0.5, 0.2614], ["H", 0.0, 0.8333, 0.2614], ["H", 0.0, 0.3333, 0.2614], ["O", 0.9815, 0.981, 0.963], ["O", 0.3605, 0.8563, 0.9077], ["Ta", 0.2273, 0.7289, 0.6769], ["O", 0.3109, 0.8453, 0.7099], ["O", 0.3887, 0.2474, 0.8067], ["O", 0.4775, 0.1511, 0.9126], ["O", 0.4878, 0.9736, 0.9649], ["O", 0.4772, 0.6711, 0.9185], ["Ta", 0.341, 0.4935, 0.935], ["O", 0.2169, 0.8038, 0.7887], ["O", 0.8388, 0.6706, 0.6442], ["O", 0.8518, 0.3162, 0.9026], ["O", 0.5797, 0.7775, 0.8656], ["O", 0.3289, 0.2054, 0.645], ["O", 0.3671, 0.4662, 0.8073], ["O", 0.5354, 0.3007, 0.7521], ["O", 0.5238, 0.0306, 0.6462], ["O", 0.2974, 0.6718, 0.8332], ["O", 0.1287, 0.4259, 0.7444], ["O", 0.011, 0.2017, 0.7894], ["O", 0.3508, 0.6726, 0.9642], ["O", 0.3361, 0.6848, 0.753], ["O", 0.6512, 0.332, 0.964], ["Ta", 0.6843, 0.7706, 0.733], ["Ta", 0.731, 0.192, 0.8662], ["O", 0.8169, 0.838, 0.7024], ["O", 0.8177, 0.2018, 0.8298], ["O", 0.5125, 0.225, 0.6945], ["O", 0.1716, 0.361, 0.9639], ["O", 0.041, 0.2378, 0.6932], ["Ta", 0.152, 0.1773, 0.6714], ["O", 0.6529, 0.553, 0.6921], ["O", 0.8109, 0.2649, 0.7584], ["Ta", 0.9905, 0.3489, 0.9322], ["O", 0.3526, 0.3502, 0.6934], ["O", 0.1532, 0.3392, 0.6446], ["O", 0.667, 0.4613, 0.9101], ["O", 0.0213, 0.0277, 0.6454], ["O", 0.1769, 0.828, 0.6472], ["Ga", 0.682, 0.085, 0.7459], ["O", 0.0146, 0.4911, 0.6421], ["O", 0.339, 0.167, 0.865], ["O", 0.0419, 0.5078, 0.8014], ["O", 0.9564, 0.6563, 0.9112], ["O", 0.2261, 0.8645, 0.8521], ["O", 0.6112, 0.7313, 0.8104], ["Ta", 0.3317, 0.9963, 0.882], ["O", 0.3563, 0.1886, 0.9638], ["Ta", 0.0129, 0.8177, 0.9342], ["O", 0.5077, 0.6991, 0.7102], ["O", 0.1195, 0.2207, 0.8447], ["O", 0.9679, 0.7342, 0.8136], ["O", 0.8247, 0.0587, 0.8725], ["O", 0.1897, 0.0792, 0.701], ["Ga", 0.7481, 0.7348, 0.6684], ["O", 0.8559, 0.6926, 0.9633], ["O", 0.8202, 0.1872, 0.6459], ["O", 0.666, 0.9809, 0.9182], ["O", 0.647, 0.3337, 0.6452], ["Ta", 0.4801, 0.8429, 0.9344], ["O", 0.5059, 0.5086, 0.6415], ["O", 0.5118, 0.9951, 0.7669], ["O", 0.4827, 0.4909, 0.9646], ["O", 0.1487, 0.8303, 0.9635], ["O", 0.9918, 0.5821, 0.8577], ["Ta", 0.6618, 0.1738, 0.6741], ["O", 0.9855, 0.4723, 0.9631], ["Ta", 0.5102, 0.3079, 0.9336], ["O", 0.3679, 0.3557, 0.9164], ["O", 0.7207, 0.9381, 0.7509], ["Ta", 0.3395, 0.5399, 0.7305], ["Ta", 0.5254, 0.3951, 0.6711], ["O", 0.166, 0.9496, 0.9084], ["Ta", 0.4453, 0.6318, 0.8344], ["O", 0.9898, 0.1738, 0.9205], ["Ga", 0.9416, 0.1259, 0.8262], ["Ta", 0.8375, 0.0059, 0.9368], ["Ta", 0.0273, 0.4045, 0.678], ["Ta", 0.7745, 0.8643, 0.8694], ["O", 0.3155, 0.3317, 0.7486], ["O", 0.7802, 0.6779, 0.8616], ["O", 0.6744, 0.8246, 0.6456], ["Ta", 0.9958, 0.3545, 0.7745], ["O", 0.3318, 0.6916, 0.6455], ["O", 0.8146, 0.7565, 0.7639], ["O", 0.1688, 0.4759, 0.915], ["O", 0.8663, 0.9204, 0.83], ["O", 0.5277, 0.5775, 0.7542], ["Ta", 0.8157, 0.539, 0.8801], ["Ta", 0.4911, 0.4062, 0.7791], ["O", 0.8375, 0.3307, 0.692], ["O", 0.2366, 0.5371, 0.6936], ["Ta", 0.3292, 0.8685, 0.7549], ["O", 0.2934, 0.0313, 0.7479], ["O", 0.8519, 0.1709, 0.9642], ["Ta", 0.1175, 0.6892, 0.8256], ["O", 0.0491, 0.5965, 0.6923], ["O", 0.5381, 0.0552, 0.8649], ["O", 0.6369, 0.0597, 0.706], ["O", 0.6675, 0.5182, 0.801], ["Ta", 0.3601, 0.2003, 0.7264], ["O", 0.8587, 0.8677, 0.9106], ["Ta", 0.7929, 0.7232, 0.8036], ["O", 0.4119, 0.4775, 0.8616], ["O", 0.677, 0.86, 0.9647], ["O", 0.7137, 0.3586, 0.8591], ["Ta", 0.3145, 0.2955, 0.8408]]}, "structure_after_r2scan": {"lattice_angstrom": [[9.228, 5.328, 0.0], [-9.228, 5.328, 0.0], [0.0, 0.0, 45.041]], "sites_fractional": [["Si", 0.0035, 0.5001, 0.6065], ["Si", 0.1662, 0.8314, 0.6102], ["Si", 0.0009, 0.0021, 0.608], ["Si", 0.1638, 0.3346, 0.6076], ["Si", 0.3337, 0.6706, 0.6093], ["Si", 0.3319, 0.1727, 0.6084], ["Si", 0.5007, 0.5029, 0.6059], ["Si", 0.6674, 0.8313, 0.6097], ["Si", 0.5033, 0.0028, 0.6091], ["Si", 0.6639, 0.3339, 0.6081], ["Si", 0.8343, 0.667, 0.6082], ["Si", 0.8321, 0.1712, 0.6092], ["C", 0.1679, 0.6691, 0.594], ["C", 0.3333, 0.0023, 0.5968], ["C", 0.1659, 0.1687, 0.5938], ["C", 0.3321, 0.5024, 0.5949], ["C", 0.5018, 0.8352, 0.5955], ["C", 0.4995, 0.3346, 0.5937], ["C", 0.6683, 0.668, 0.5936], ["C", 0.8329, 0.0025, 0.5959], ["C", 0.6664, 0.1691, 0.5944], ["C", 0.8338, 0.4993, 0.595], ["C", 0.0019, 0.8351, 0.5952], ["C", 0.9983, 0.3322, 0.5934], ["Si", 0.1672, 0.6675, 0.5525], ["Si", 0.333, 0.0001, 0.5534], ["Si", 0.1665, 0.1669, 0.5523], ["Si", 0.3327, 0.5006, 0.5526], ["Si", 0.5004, 0.8335, 0.5532], ["Si", 0.4999, 0.333, 0.5521], ["Si", 0.6672, 0.6673, 0.5523], ["Si", 0.833, 0.0006, 0.5532], ["Si", 0.6668, 0.1671, 0.5526], ["Si", 0.833, 0.4995, 0.5527], ["Si", 0.0007, 0.8336, 0.5529], ["Si", 0.9993, 0.3324, 0.5521], ["C", 0.1667, 0.5, 0.5387], ["C", 0.3333, 0.8333, 0.5387], ["C", 0.1667, 1.0, 0.5387], ["C", 0.3333, 0.3333, 0.5387], ["C", 0.5, 0.6667, 0.5387], ["C", 0.5, 0.1667, 0.5387], ["C", 0.6667, 0.5, 0.5387], ["C", 0.8333, 0.8333, 0.5387], ["C", 0.6667, 1.0, 0.5387], ["C", 0.8333, 0.3333, 0.5387], ["C", 0.0, 0.6667, 0.5387], ["C", 0.0, 0.1667, 0.5387], ["Si", 0.1667, 0.5, 0.4966], ["Si", 0.3333, 0.8333, 0.4966], ["Si", 0.1667, 1.0, 0.4966], ["Si", 0.3333, 0.3333, 0.4966], ["Si", 0.5, 0.6667, 0.4966], ["Si", 0.5, 0.1667, 0.4966], ["Si", 0.6667, 0.5, 0.4966], ["Si", 0.8333, 0.8333, 0.4966], ["Si", 0.6667, 1.0, 0.4966], ["Si", 0.8333, 0.3333, 0.4966], ["Si", 0.0, 0.6667, 0.4966], ["Si", 0.0, 0.1667, 0.4966], ["C", 0.1667, 0.6667, 0.4826], ["C", 0.3333, 0.0, 0.4826], ["C", 0.1667, 0.1667, 0.4826], ["C", 0.3333, 0.5, 0.4826], ["C", 0.5, 0.8333, 0.4826], ["C", 0.5, 0.3333, 0.4826], ["C", 0.6667, 0.6667, 0.4826], ["C", 0.8333, 0.0, 0.4826], ["C", 0.6667, 0.1667, 0.4826], ["C", 0.8333, 0.5, 0.4826], ["C", 0.0, 0.8333, 0.4826], ["C", 0.0, 0.3333, 0.4826], ["Si", 0.1667, 0.6667, 0.4407], ["Si", 0.3333, 0.0, 0.4407], ["Si", 0.1667, 0.1667, 0.4407], ["Si", 0.3333, 0.5, 0.4407], ["Si", 0.5, 0.8333, 0.4407], ["Si", 0.5, 0.3333, 0.4407], ["Si", 0.6667, 0.6667, 0.4407], ["Si", 0.8333, 0.0, 0.4407], ["Si", 0.6667, 0.1667, 0.4407], ["Si", 0.8333, 0.5, 0.4407], ["Si", 0.0, 0.8333, 0.4407], ["Si", 0.0, 0.3333, 0.4407], ["C", 1.0, 0.5, 0.4269], ["C", 0.1667, 0.8333, 0.4269], ["C", 0.0, 0.0, 0.4269], ["C", 0.1667, 0.3333, 0.4269], ["C", 0.3333, 0.6667, 0.4269], ["C", 0.3333, 0.1667, 0.4269], ["C", 0.5, 0.5, 0.4269], ["C", 0.6667, 0.8333, 0.4269], ["C", 0.5, 1.0, 0.4269], ["C", 0.6667, 0.3333, 0.4269], ["C", 0.8333, 0.6667, 0.4269], ["C", 0.8333, 0.1667, 0.4269], ["Si", 1.0, 0.5, 0.3848], ["Si", 0.1667, 0.8333, 0.3848], ["Si", 0.0, 0.0, 0.3848], ["Si", 0.1667, 0.3333, 0.3848], ["Si", 0.3333, 0.6667, 0.3848], ["Si", 0.3333, 0.1667, 0.3848], ["Si", 0.5, 0.5, 0.3848], ["Si", 0.6667, 0.8333, 0.3848], ["Si", 0.5, 1.0, 0.3848], ["Si", 0.6667, 0.3333, 0.3848], ["Si", 0.8333, 0.6667, 0.3848], ["Si", 0.8333, 0.1667, 0.3848], ["C", 0.1667, 0.6667, 0.3708], ["C", 0.3333, 0.0, 0.3708], ["C", 0.1667, 0.1667, 0.3708], ["C", 0.3333, 0.5, 0.3708], ["C", 0.5, 0.8333, 0.3708], ["C", 0.5, 0.3333, 0.3708], ["C", 0.6667, 0.6667, 0.3708], ["C", 0.8333, 0.0, 0.3708], ["C", 0.6667, 0.1667, 0.3708], ["C", 0.8333, 0.5, 0.3708], ["C", 0.0, 0.8333, 0.3708], ["C", 0.0, 0.3333, 0.3708], ["H", 0.1667, 0.6667, 0.3471], ["H", 0.3333, 0.0, 0.3471], ["H", 0.1667, 0.1667, 0.3471], ["H", 0.3333, 0.5, 0.3471], ["H", 0.5, 0.8333, 0.3471], ["H", 0.5, 0.3333, 0.3471], ["H", 0.6667, 0.6667, 0.3471], ["H", 0.8333, 0.0, 0.3471], ["H", 0.6667, 0.1667, 0.3471], ["H", 0.8333, 0.5, 0.3471], ["H", 0.0, 0.8333, 0.3471], ["H", 0.0, 0.3333, 0.3471], ["Si", 0.9971, 0.4945, 0.0001], ["Si", 0.1638, 0.8309, 1.0], ["Si", 0.9964, 0.9947, 0.9988], ["Si", 0.1679, 0.3353, 0.0005], ["Si", 0.3356, 0.6659, 0.001], ["Si", 0.3342, 0.1668, 0.9997], ["Si", 0.4985, 0.4971, 0.0011], ["Si", 0.6681, 0.8362, 0.9995], ["Si", 0.4963, 0.9953, 0.0011], ["Si", 0.6623, 0.3295, 0.9997], ["Si", 0.8342, 0.6654, 0.9997], ["Si", 0.8358, 0.165, 0.9999], ["C", 0.1658, 0.6642, 0.013], ["C", 0.3308, 0.9982, 0.0138], ["C", 0.1644, 0.1645, 0.0123], ["C", 0.3335, 0.4994, 0.0149], ["C", 0.501, 0.8318, 0.0147], ["C", 0.4993, 0.3321, 0.0148], ["C", 0.6669, 0.6671, 0.0127], ["C", 0.8341, 0.999, 0.0139], ["C", 0.6668, 0.164, 0.013], ["C", 0.8315, 0.4971, 0.0132], ["C", 0.9992, 0.8322, 0.0142], ["C", 0.9998, 0.3312, 0.0145], ["Si", 0.1663, 0.6661, 0.0556], ["Si", 0.3325, 0.9997, 0.0557], ["Si", 0.1658, 0.1659, 0.0552], ["Si", 0.3332, 0.4998, 0.0563], ["Si", 0.5005, 0.8329, 0.0562], ["Si", 0.4999, 0.333, 0.0561], ["Si", 0.6668, 0.667, 0.0554], ["Si", 0.8335, 0.9997, 0.0558], ["Si", 0.6669, 0.1662, 0.0555], ["Si", 0.8328, 0.4994, 0.0555], ["Si", 0.9999, 0.8335, 0.0558], ["Si", 0.9998, 0.3327, 0.056], ["C", 0.1667, 0.5, 0.0698], ["C", 0.3333, 0.8333, 0.0698], ["C", 0.1667, 1.0, 0.0698], ["C", 0.3333, 0.3333, 0.0698], ["C", 0.5, 0.6667, 0.0698], ["C", 0.5, 0.1667, 0.0698], ["C", 0.6667, 0.5, 0.0698], ["C", 0.8333, 0.8333, 0.0698], ["C", 0.6667, 1.0, 0.0698], ["C", 0.8333, 0.3333, 0.0698], ["C", 0.0, 0.6667, 0.0698], ["C", 0.0, 0.1667, 0.0698], ["Si", 0.1667, 0.5, 0.1118], ["Si", 0.3333, 0.8333, 0.1118], ["Si", 0.1667, 1.0, 0.1118], ["Si", 0.3333, 0.3333, 0.1118], ["Si", 0.5, 0.6667, 0.1118], ["Si", 0.5, 0.1667, 0.1118], ["Si", 0.6667, 0.5, 0.1118], ["Si", 0.8333, 0.8333, 0.1118], ["Si", 0.6667, 1.0, 0.1118], ["Si", 0.8333, 0.3333, 0.1118], ["Si", 0.0, 0.6667, 0.1118], ["Si", 0.0, 0.1667, 0.1118], ["C", 0.1667, 0.6667, 0.1258], ["C", 0.3333, 0.0, 0.1258], ["C", 0.1667, 0.1667, 0.1258], ["C", 0.3333, 0.5, 0.1258], ["C", 0.5, 0.8333, 0.1258], ["C", 0.5, 0.3333, 0.1258], ["C", 0.6667, 0.6667, 0.1258], ["C", 0.8333, 0.0, 0.1258], ["C", 0.6667, 0.1667, 0.1258], ["C", 0.8333, 0.5, 0.1258], ["C", 0.0, 0.8333, 0.1258], ["C", 0.0, 0.3333, 0.1258], ["Si", 0.1667, 0.6667, 0.1677], ["Si", 0.3333, 0.0, 0.1677], ["Si", 0.1667, 0.1667, 0.1677], ["Si", 0.3333, 0.5, 0.1677], ["Si", 0.5, 0.8333, 0.1677], ["Si", 0.5, 0.3333, 0.1677], ["Si", 0.6667, 0.6667, 0.1677], ["Si", 0.8333, 0.0, 0.1677], ["Si", 0.6667, 0.1667, 0.1677], ["Si", 0.8333, 0.5, 0.1677], ["Si", 0.0, 0.8333, 0.1677], ["Si", 0.0, 0.3333, 0.1677], ["C", 1.0, 0.5, 0.1816], ["C", 0.1667, 0.8333, 0.1816], ["C", 0.0, 0.0, 0.1816], ["C", 0.1667, 0.3333, 0.1816], ["C", 0.3333, 0.6667, 0.1816], ["C", 0.3333, 0.1667, 0.1816], ["C", 0.5, 0.5, 0.1816], ["C", 0.6667, 0.8333, 0.1816], ["C", 0.5, 1.0, 0.1816], ["C", 0.6667, 0.3333, 0.1816], ["C", 0.8333, 0.6667, 0.1816], ["C", 0.8333, 0.1667, 0.1816], ["Si", 1.0, 0.5, 0.2236], ["Si", 0.1667, 0.8333, 0.2236], ["Si", 0.0, 0.0, 0.2236], ["Si", 0.1667, 0.3333, 0.2236], ["Si", 0.3333, 0.6667, 0.2236], ["Si", 0.3333, 0.1667, 0.2236], ["Si", 0.5, 0.5, 0.2236], ["Si", 0.6667, 0.8333, 0.2236], ["Si", 0.5, 1.0, 0.2236], ["Si", 0.6667, 0.3333, 0.2236], ["Si", 0.8333, 0.6667, 0.2236], ["Si", 0.8333, 0.1667, 0.2236], ["C", 0.1667, 0.6667, 0.2376], ["C", 0.3333, 0.0, 0.2376], ["C", 0.1667, 0.1667, 0.2376], ["C", 0.3333, 0.5, 0.2376], ["C", 0.5, 0.8333, 0.2376], ["C", 0.5, 0.3333, 0.2376], ["C", 0.6667, 0.6667, 0.2376], ["C", 0.8333, 0.0, 0.2376], ["C", 0.6667, 0.1667, 0.2376], ["C", 0.8333, 0.5, 0.2376], ["C", 0.0, 0.8333, 0.2376], ["C", 0.0, 0.3333, 0.2376], ["H", 0.1667, 0.6667, 0.2614], ["H", 0.3333, 0.0, 0.2614], ["H", 0.1667, 0.1667, 0.2614], ["H", 0.3333, 0.5, 0.2614], ["H", 0.5, 0.8333, 0.2614], ["H", 0.5, 0.3333, 0.2614], ["H", 0.6667, 0.6667, 0.2614], ["H", 0.8333, 0.0, 0.2614], ["H", 0.6667, 0.1667, 0.2614], ["H", 0.8333, 0.5, 0.2614], ["H", 0.0, 0.8333, 0.2614], ["H", 0.0, 0.3333, 0.2614], ["O", 0.974, 0.9722, 0.9619], ["O", 0.3516, 0.8335, 0.9099], ["Ta", 0.2072, 0.7011, 0.6752], ["O", 0.2975, 0.8136, 0.7081], ["O", 0.3793, 0.2045, 0.8054], ["O", 0.461, 0.1267, 0.9121], ["O", 0.4793, 0.9691, 0.9654], ["O", 0.4891, 0.6733, 0.9191], ["Ta", 0.3504, 0.4942, 0.9352], ["O", 0.2032, 0.7603, 0.7878], ["O", 0.8359, 0.6632, 0.6439], ["O", 0.8591, 0.3148, 0.9055], ["O", 0.5791, 0.7282, 0.864], ["O", 0.3268, 0.2018, 0.6447], ["O", 0.3589, 0.4259, 0.8058], ["O", 0.525, 0.2579, 0.7505], ["O", 0.525, 0.0194, 0.6454], ["O", 0.2886, 0.631, 0.8318], ["O", 0.1248, 0.3806, 0.7449], ["O", 0.9855, 0.1554, 0.7911], ["O", 0.355, 0.6695, 0.9643], ["O", 0.3233, 0.6483, 0.75], ["O", 0.643, 0.3167, 0.9639], ["Ta", 0.6701, 0.7283, 0.7314], ["Ta", 0.7078, 0.1271, 0.8755], ["O", 0.8073, 0.8192, 0.702], ["O", 0.8006, 0.1293, 0.8404], ["O", 0.5023, 0.2028, 0.6928], ["O", 0.1761, 0.3599, 0.9641], ["O", 0.0279, 0.2144, 0.6923], ["Ta", 0.146, 0.1632, 0.6706], ["O", 0.6514, 0.5375, 0.6928], ["O", 0.8019, 0.2234, 0.7576], ["Ta", 0.0026, 0.3469, 0.9346], ["O", 0.3476, 0.337, 0.6949], ["O", 0.1458, 0.3242, 0.6442], ["O", 0.6603, 0.4313, 0.9108], ["O", 0.0176, 0.0157, 0.6447], ["O", 0.1681, 0.8149, 0.6469], ["Ga", 0.6669, 0.0438, 0.7455], ["O", 0.0249, 0.4953, 0.6423], ["O", 0.3353, 0.1295, 0.8632], ["O", 0.0293, 0.4641, 0.8008], ["O", 0.9596, 0.6186, 0.9135], ["O", 0.2128, 0.8222, 0.852], ["O", 0.6036, 0.6894, 0.8083], ["Ta", 0.3139, 0.9572, 0.8824], ["O", 0.3467, 0.1766, 0.964], ["Ta", 0.0007, 0.7826, 0.9344], ["O", 0.496, 0.663, 0.7084], ["O", 0.1121, 0.175, 0.8441], ["O", 0.9549, 0.689, 0.8129], ["O", 0.8153, 0.9933, 0.8846], ["O", 0.1843, 0.0562, 0.698], ["Ga", 0.7416, 0.7239, 0.6673], ["O", 0.8497, 0.6747, 0.9637], ["O", 0.8274, 0.1942, 0.646], ["O", 0.6626, 0.0073, 0.919], ["O", 0.6416, 0.3237, 0.6453], ["Ta", 0.4857, 0.8432, 0.9363], ["O", 0.507, 0.5007, 0.6422], ["O", 0.4951, 0.9569, 0.7659], ["O", 0.4835, 0.4859, 0.9649], ["O", 0.146, 0.8212, 0.9636], ["O", 0.9841, 0.5363, 0.8569], ["Ta", 0.6502, 0.1558, 0.6748], ["O", 0.9901, 0.4707, 0.9638], ["Ta", 0.4969, 0.2835, 0.9339], ["O", 0.3702, 0.3507, 0.9164], ["O", 0.6951, 0.8894, 0.7503], ["Ta", 0.3255, 0.5013, 0.7276], ["Ta", 0.5195, 0.3821, 0.6717], ["O", 0.1486, 0.9167, 0.9062], ["Ta", 0.4378, 0.5922, 0.8331], ["O", 0.0022, 0.172, 0.9205], ["Ga", 0.9311, 0.0781, 0.828], ["Ta", 0.8432, 0.9984, 0.9318], ["Ta", 0.0084, 0.3779, 0.6766], ["Ta", 0.7708, 0.801, 0.8712], ["O", 0.2954, 0.2726, 0.7496], ["O", 0.7829, 0.628, 0.8658], ["O", 0.6719, 0.8191, 0.6454], ["Ta", 0.9858, 0.313, 0.7743], ["O", 0.328, 0.6796, 0.6454], ["O", 0.802, 0.7122, 0.762], ["O", 0.1771, 0.4739, 0.9154], ["O", 0.8567, 0.8747, 0.8326], ["O", 0.5073, 0.5275, 0.7512], ["Ta", 0.8154, 0.4776, 0.8842], ["Ta", 0.4769, 0.3604, 0.7775], ["O", 0.8233, 0.3104, 0.693], ["O", 0.2182, 0.5056, 0.6924], ["Ta", 0.3131, 0.8268, 0.7539], ["O", 0.2714, 0.9864, 0.7466], ["O", 0.8594, 0.1669, 0.9632], ["Ta", 0.1077, 0.6483, 0.8258], ["O", 0.0344, 0.5673, 0.6933], ["O", 0.5188, 0.0027, 0.8668], ["O", 0.6267, 0.035, 0.7054], ["O", 0.6579, 0.4749, 0.7989], ["Ta", 0.3445, 0.1562, 0.726], ["O", 0.8522, 0.8267, 0.9141], ["Ta", 0.781, 0.6776, 0.8016], ["O", 0.4037, 0.4384, 0.86], ["O", 0.675, 0.8621, 0.9626], ["O", 0.7013, 0.2976, 0.8639], ["Ta", 0.3074, 0.2557, 0.8396]]}, "definitions": "The barrier for holes is the channel's valence edge less the insulator's, and that for electrons is the insulator's conduction edge less the channel's. By our own rule, the glass's valence edge passes over one filled level for every 20 anions, which in oxides usually puts it 0.2 to 0.7 eV under the highest, and with nitrogen can put it further. Its conduction edge passes over up to as many empty levels that are spread over fewer than ten atoms.", "run_times": ["r²SCAN and HSE06 on the channel's crystal (8 atoms): 8 s on 16 vCPUs (Intel Xeon).", "melt, quench and vibrations of the glass with PET-MAD, 6 runs (102 atoms): 1,835 to 2,426 s each on 4 vCPUs (AMD EPYC).", "r²SCAN relaxation of the glass in the DFT code, 6 runs (102 atoms): 229 to 603 s each on 16 vCPUs (AMD EPYC).", "levels of the glass in the DFT code, once with HSE06 and twice with dielectric-dependent PBE0, 6 runs (102 atoms): 253 to 460 s each on 16 vCPUs (AMD EPYC, Intel Xeon).", "melt and quench of the insulator on the channel with PET-MAD, 10 runs (275 atoms): 1,042 to 1,812 s each on 16 vCPUs (AMD EPYC).", "r²SCAN relaxation of the stack in the DFT code, 10 runs (371 atoms): 186 to 407 s each on 16 vCPUs (AMD EPYC, Intel Xeon)."]}